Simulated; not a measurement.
{"formula": "Y3AlN", "space_group": "Pm-3m", "property": "pair of antisites", "of": {"defect": "Al and Y on each other's sites", "charge": 0}, "method": {"name": "r²SCAN supercell, relaxed in a fixed cell", "program": "dft", "known_error": "It wasn't checked against measurement; in our tests larger cells changed it by up to 0.52 eV, and may change it by more where the two atoms aren't neighbours or leave their sites."}, "notes": ["Two nearby atoms of unlike elements, from among Al and Y, were exchanged in a supercell of 50 atoms that repeats every 10.7 Å, and all atoms were relaxed in the fixed cell."], "values": {"energy_to_exchange_two_nearby_atoms_eV": 5.3}, "structure": {"cell": {"a": 4.769}, "sites": [["Y", "3c", 0, 0.5, 0.5], ["Al", "1a", 0, 0, 0], ["N", "1b", 0.5, 0.5, 0.5]], "relaxed_in": "r²SCAN", "starting_structure": "a calculated one, made by putting other elements into a structure from the Materials Project or the Crystallography Open Database and relaxing it with the learned potential PET-OMat"}, "ground_state": {"method": "r²SCAN", "program": "dft", "energy_above_hull_meV_per_atom": 0, "magnetic_order": "none"}, "notes_on_the_results": {"notes": ["The pair is Al–Y (3.37 Å), whose exchange takes 5.30 eV.", "The mean distance to the atoms that were nearest to each site goes from 3.37 to 3.40 Å with Y on Al's site (11 Y and 1 Al, which end at 3.14 to 3.54 Å) and from 2.38 to 2.43 Å with Al on Y's site (2 N, which end at 2.03 to 2.82 Å). Those atoms are each site's nearest before the swap, and needn't be so afterwards.", "The final run's finer k-points raised the swap's energy by 0.09 eV, which is included. A learned potential (PET-OMat) gave DFT its first guess, and found no other low minimum by pushing the atoms around this pair, leaving aside any in which it goes back."]}, "run_times": {"this_property": ["The learned potential PET-OMat, relaxations of a supercell with an antisite pair (50 atoms, 1 defect position): 32 s on 16 vCPUs (AMD EPYC).", "r²SCAN relaxation in a fixed cell (50 atoms, 18 k-points, 6 steps): 5 s on one H100 GPU.", "r²SCAN relaxation in a fixed cell (50 atoms, 18 k-points, 4 steps): 24 s on 16 vCPUs (AMD EPYC).", "r²SCAN single point, 2 runs (5 atoms): 6 s (180 k-points) and 72 s (1,500 k-points) on 4 vCPUs (Intel Xeon 6975P-C).", "r²SCAN single point (50 atoms, 150 k-points): 8 s on one H100 GPU.", "Together these used 20 vCPU-minutes and 13 s of an H100.", "Its runs, timed or not, include those on the perfect crystal."]}}